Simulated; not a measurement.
{"formula": "MnRhPt6", "space_group": "P4/mmm", "property": "relaxed structure and formation energy", "method": {"name": "r²SCAN", "program": "our DFT code", "known_error": "On magnetic metals in our tests, it missed measured formation enthalpies by 0.08 eV per atom and volumes by 2% on average. Its competing phases and elements may have used any of our builds. Put on one zero, their energies agreed within 0.13 meV per atom in nine of ten, but about one magnetic run in fifty ended in another state."}, "notes": ["A learned potential took the relaxation's first steps, and DFT finished it. No distortion of lower symmetry was looked for, except any that an order of spins or orbitals brings, so the crystal may be unstable against one.", "The values with spin–orbit coupling rest on a further run, with no atom moved and the spins started along c. All the others leave it out. In our tests on six compounds, our DFT code and VASP differed by 0.01 eV per atom on average in the coupling's effect on the formation energy.", "The hull is built from a list of measured and predicted phases of these elements, in the same method. Most of those were relaxed by a learned potential and then loosely by DFT, which in a few left the potential's cell as it was.", "In our tests the cohesive energies of 22 transition metals missed by 0.4 eV per atom on average, and a compound carries its elements' errors in proportion.", "The states at the Fermi level are averaged over about 0.1 eV.", "A label such as Pt1 counts that element's sites, in the structure's order.", "The formation energy is relative to antiferromagnetic δ-Mn (lower in r²SCAN than its usual form), fcc Rh and fcc Pt.", "The magnetic orders were compared without spin–orbit coupling, which is strong on Rh, and can change which is lowest.", "r²SCAN can give a metal moments that are too large, or that the real one lacks, and can choose the wrong order."], "structure": {"cell": {"a": 5.532, "c": 3.919}, "sites": [["Mn", "1a", 0, 0, 0], ["Rh", "1c", 0.5, 0.5, 0], ["Pt", "2f", 0, 0.5, 0], ["Pt", "4k", 0.2495, 0.2495, 0.5]], "relaxed_in": "r²SCAN", "before_relaxation": {"source": "a calculated one from the Alexandria database", "space_group": "P4/mmm", "cell": {"a": 5.596, "c": 3.899}, "sites": [["Mn", "1a", 0, 0, 0], ["Rh", "1c", 0.5, 0.5, 0], ["Pt", "2f", 0, 0.5, 0], ["Pt", "4k", 0.2487, 0.2487, 0.5]]}}, "values": {"formation_energy_eV_per_atom": -0.252, "energy_above_hull_meV_per_atom": 28, "cohesive_energy_eV_per_atom": 5.6, "band_gap_eV": 0.0, "states_at_fermi_level_per_eV_per_atom": 1.29, "unenhanced_sommerfeld_coefficient_mJ_per_K2_per_mol_of_atoms": 3.03, "density_g_per_cm3": 18.39, "volume_Å3_per_atom": 14.99, "magnetic_order": "antiferromagnetic", "kind_of_order_is_decided_in_this_method": true, "net_moment_μB_per_formula_unit": 0.0, "formation_energy_with_spin_orbit_eV_per_atom": -0.241, "band_gap_with_spin_orbit_eV": 0.0, "states_at_fermi_level_with_spin_orbit_per_eV_per_atom": 1.19, "dimensions_of_bonding": 3, "is_polar": false, "nearest_neighbours_Å": {"Pt–Pt": 2.76, "Mn–Pt": 2.77, "Rh–Pt": 2.77}, "neighbours": {"Mn": "12 Pt at 2.77 Å [cuboctahedron]", "Rh": "12 Pt at 2.77 Å [cuboctahedron]", "Pt1": "2 Mn at 2.77 Å, 2 Rh at 2.77 Å and 8 Pt at 2.77 Å [cuboctahedron]", "Pt2": "8 Pt (2 at 2.76 and 6 at 2.77 Å), 2 Mn at 2.77 Å and 2 Rh at 2.77 Å [cuboctahedron]"}, "shortest_distances_of_other_pairs_Å": {"Mn–Rh": 3.91, "Mn–Mn": 3.92, "Rh–Rh": 3.92}, "lowest_mixture_of_other_formulas": [{"formula": "MnPt5", "space_group": "Cmmm", "share_of_atoms": 0.75, "formation_energy_eV_per_atom": -0.357, "structure_is_from": "Alexandria"}, {"formula": "RhPt", "space_group": "I4_1/amd", "share_of_atoms": 0.25, "formation_energy_eV_per_atom": -0.029, "structure_is_from": "Alexandria"}], "energy_above_that_mixture_meV_per_atom": 22}, "notes_on_the_results": {"notes": ["The crystal lies 28 meV per atom above another structure of this formula, one built by analogy with a form of MnPt₆Cu, in space group Fm-3m. That structure has a formation energy of −0.280 eV per atom and 15.0 Å³ per atom, and is listed with 8 atoms in its primitive cell. On its own mesh of k-points, that structure's gap is zero in r²SCAN."]}, "run_times": {"relaxation_and_ground_state": ["The learned potential PET-OMat, first guess at the structure, which DFT may not use (8 atoms): 9 s on 4 vCPUs (AMD EPYC).", "Our DFT code, r²SCAN single point, 10 runs (spin-polarised): from 15 s (8 atoms, 320 k-points, light settings) to 63 s (8 atoms, 784 k-points) on 4 vCPUs, summing to 6.1 min.", "Our DFT code, r²SCAN single point, 3 runs (16 atoms, spin-polarised): from 11 s (392 k-points) to 15 s (160 k-points, light settings) on 16 vCPUs (AMD EPYC), summing to 40 s.", "Our DFT code, r²SCAN relaxation, 4 runs (spin-polarised): from 6 s (8 atoms, 300 k-points, 5 steps) to 22 s (16 atoms, 392 k-points, 4 steps) on 16 vCPUs, summing to 57 s.", "Our DFT code, r²SCAN single point with band energies (16 atoms, 392 k-points, bands at 100 k-points, spin-polarised): 45 s on 16 vCPUs (Intel Xeon).", "Our DFT code, r²SCAN single point with density of states (16 atoms, 72 k-points, 576-point k-mesh for the density of states, spin-polarised): 27 s on 16 vCPUs (AMD EPYC).", "Our DFT code, r²SCAN+SOC single point with density of states (16 atoms, 72 k-points, 576-point k-mesh for the density of states): 47 s on 16 vCPUs (AMD EPYC).", "Together these used 82 vCPU-minutes."]}}